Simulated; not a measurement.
{"material": "Ag(001) on HfO₂(001) (baddeleyite structure)", "family": "metal films on oxides and halides", "design": {"metal": "Ag(001)", "substrate": "HfO2(001)"}, "interface": "Ag(001) on HfO₂(001) (baddeleyite structure)", "metal_structure": "fcc", "model": "A clean film on a clean face, at 0 K. It is strained to a common cell with at least six of its atoms to a layer, and never to a smaller one or a multiple of that, even where the two lattices match, so it usually meets the face at many different sites. The work of adhesion is the work to part them, or twice the metal's surface energy if that is less. The contact angle follows from it by the Young–Dupré equation.", "method": "r²SCAN+rVV10 with PAW at 450 eV, in the DFT code. The learned potential PET-MAD searched for the face's reconstruction and the film's placing, and DFT relaxed the lowest that it found, with the ceramic's lower half held and the film's outer layers rigid. There is no dipole correction. Each material's crystal and surface energy, and an insulator's band edges, were calculated once beforehand, and aren't among this design's timed runs.", "check_against_measurements": {"summary": "The work of adhesion was compared with published wetting, mostly read at second hand (Harding 1970, Ogino 1973, Li 1992, Gladkikh 2015, and others). Nearly all is of liquid drops, whose works were divided by 0.78, the median ratio of the liquids' measured tensions to the calculated surface energies. On 46 pairs, changes were 0.73 J/m² off, against 0.84 for predicting none, but changes of substrate alone were no better than predicting none, and Fe, Co and Ni on silica came out about 1 J/m² too low. So the least change is supported only for a change of metal. A single contact angle, fitted to all pairs, does better, at 0.60. Pairs that reacted in the laboratory were left out, though some are allowed here, such as Ti on MgO. The angle was not scored, and the height and the barrier are unchecked. Three pairs that were found later, on Y₂O₃ and BaTiO₃, were missed by 0.4 to 0.6 J/m², and leave those figures nearly as they are. Only 16 of the listed crystals were compared, so the rest are unchecked, as are films of Sb, Bi and compounds.", "properties": {"work of adhesion": {"bar": "missed, with an error in a change of 0.73 J/m² where at most 0.45 was allowed, and 73% of signs right where 80% were needed", "least_change_taken_as_resolved": "0.8 J/m²"}}, "failed": {"a work of adhesion's change between two substrates": "an error in a change of 0.68 J/m², against a bar of 0.45 and 0.60 for predicting no change"}}, "work_of_adhesion_J_per_m2": 0.81, "work_to_part_J_per_m2": 0.81, "work_to_part_before_sides_relax_J_per_m2": 0.88, "work_to_part_by_PET_MAD_J_per_m2": 0.53, "given_back_as_sides_relax_J_per_m2": {"film": 0.01, "ceramic": 0.06}, "contact_angle_degrees": 112, "metal_surface_energy_J_per_m2": 1.29, "ceramic_surface_energy_mean_of_both_faces_J_per_m2": 2.01, "first_layer_above_highest_ceramic_atom_angstrom": 2.03, "first_layer_to_nearest_ceramic_atom": {"Ag–O": {"least_angstrom": 2.3, "mean_angstrom": 2.68, "film_atoms": 13, "film_atoms_near_the_least": 6, "near_means_within_angstrom": 0.35}, "Ag–Hf": {"least_angstrom": 2.99, "mean_angstrom": 3.36, "film_atoms": 13, "film_atoms_near_the_least": 4, "near_means_within_angstrom": 0.35}}, "in_the_top_angstrom_of_a_cell_of_the_bare_face": "2 O and 1 Hf", "area_angstrom2": 105.6, "film_principal_strains": [-0.0022, -0.0198], "angle_as_laid_between_film_shortest_in_plane_bond_and_face_shortest_repeat_degrees": 34.2, "k_mesh": [3, 3, 1], "electron_barrier_with_HSE06_edges_eV": 1.53, "ceramic_HSE06_gap_on_its_mesh_eV": 5.71, "barrier_range_over_the_middle_atoms_eV": 0.52, "barrier_definition": "The bulk's HSE06 conduction edge, lined up on the electrostatic potential at the slab's middle atoms, less the slab's r²SCAN+rVV10 Fermi level. The range is the span of those atoms' line-ups. That span is between single sites of a thin, relaxed slab, and isn't the mean's error. In 173 test designs the innermost atoms alone moved the mean by at most about 0.25 eV.", "bulk_HSE06_and_r2SCAN_edges_seconds_on_16_CPUs": 60, "crystals": ["HfO₂ is indexed in P21/c, with a = 5.092 Å, b = 5.184 Å, c = 5.259 Å, β = 99.3°, as DFT relaxed it."], "structure_relaxed_by_PET_MAD": {"cell_angstrom": [[10.185, 0.0, 0.0], [0.0, 10.368, 0.0], [0.0, 0.0, 29.36]], "elements": ["O", "O", "O", "O", "O", "O", "O", "O", "Hf", "Hf", "Hf", "Hf", "Hf", "Hf", "Hf", "Hf", "O", "O", "O", "O", "O", "O", "O", "O", "O", "O", "O", "O", "O", "O", "O", "O", "Hf", "Hf", "Hf", "Hf", "Hf", "Hf", "Hf", "Hf", "O", "O", "O", "O", "O", "O", "O", "O", "O", "O", "O", "O", "O", "O", "O", "O", "Hf", "Hf", "Hf", "Hf", "Hf", "Hf", "Hf", "Hf", "O", "O", "O", "O", "O", "O", "O", "O", "O", "O", "O", "O", "O", "O", "O", "O", "Hf", "Hf", "Hf", "Hf", "Hf", "Hf", "Hf", "Hf", "O", "O", "O", "O", "O", "O", "O", "O", "Ag", "Ag", "Ag", "Ag", "Ag", "Ag", "Ag", "Ag", "Ag", "Ag", "Ag", "Ag", "Ag", "Ag", "Ag", "Ag", "Ag", "Ag", "Ag", "Ag", "Ag", "Ag", "Ag", "Ag", "Ag", "Ag", "Ag", "Ag", "Ag", "Ag", "Ag", "Ag", "Ag", "Ag", "Ag", "Ag", "Ag", "Ag", "Ag", "Ag", "Ag", "Ag", "Ag", "Ag", "Ag", "Ag", "Ag", "Ag", "Ag", "Ag", "Ag", "Ag"], "positions_angstrom": [[1.488, 1.514, 5.5], [1.488, 6.698, 5.5], [6.58, 1.514, 5.5], [6.58, 6.698, 5.5], [3.794, 4.166, 5.854], [3.794, 9.35, 5.854], [8.887, 4.166, 5.854], [8.887, 9.35, 5.854], [0.268, 0.239, 6.414], [0.268, 5.422, 6.414], [5.36, 0.239, 6.414], [5.36, 5.422, 6.414], [2.623, 2.762, 6.657], [2.623, 7.946, 6.657], [7.715, 2.762, 6.657], [7.715, 7.946, 6.657], [4.128, 1.546, 7.155], [4.128, 6.73, 7.155], [9.22, 1.546, 7.155], [9.22, 6.73, 7.155], [1.038, 3.871, 7.583], [1.038, 9.055, 7.583], [6.131, 3.871, 7.583], [6.131, 9.055, 7.583], [1.408, 1.202, 8.057], [1.408, 6.386, 8.057], [6.501, 1.202, 8.057], [6.501, 6.386, 8.057], [3.356, 3.508, 8.587], [3.356, 8.692, 8.587], [8.449, 3.508, 8.587], [8.449, 8.692, 8.587], [5.029, 2.372, 8.974], [5.029, 7.555, 8.974], [10.122, 2.372, 8.974], [10.122, 7.555, 8.974], [2.172, 4.947, 9.362], [2.172, 10.131, 9.362], [7.265, 4.947, 9.362], [7.265, 10.131, 9.362], [3.828, 0.927, 9.732], [3.828, 6.111, 9.732], [8.92, 0.927, 9.732], [8.92, 6.111, 9.732], [0.587, 3.844, 10.377], [0.587, 9.028, 10.377], [5.68, 3.844, 10.377], [5.68, 9.028, 10.377], [1.061, 1.315, 10.725], [1.057, 6.505, 10.72], [6.159, 1.315, 10.714], [6.153, 6.505, 10.711], [2.945, 4.233, 11.236], [2.942, 9.418, 11.243], [8.043, 4.226, 11.227], [8.039, 9.412, 11.234], [4.584, 0.214, 11.608], [4.582, 5.404, 11.605], [9.675, 0.208, 11.612], [9.674, 5.398, 11.608], [1.735, 2.818, 12.0], [1.72, 8.01, 12.007], [6.832, 2.814, 11.995], [6.815, 8.006, 12.0], [3.413, 1.664, 12.424], [3.383, 6.835, 12.431], [8.513, 1.658, 12.437], [8.477, 6.826, 12.438], [0.26, 3.959, 12.947], [0.237, 9.143, 12.962], [5.351, 3.957, 12.939], [5.329, 9.14, 12.952], [0.669, 1.305, 13.51], [0.639, 6.493, 13.472], [5.754, 1.302, 13.463], [5.728, 6.49, 13.442], [2.632, 3.642, 13.853], [2.607, 8.827, 13.869], [7.741, 3.663, 13.832], [7.72, 8.851, 13.845], [4.16, 2.417, 14.28], [4.148, 7.614, 14.278], [9.258, 2.431, 14.294], [9.229, 7.607, 14.29], [1.439, 4.984, 14.606], [1.429, 10.16, 14.667], [6.514, 4.971, 14.581], [6.523, 10.165, 14.632], [3.073, 0.991, 15.158], [3.035, 6.186, 15.181], [8.089, 1.06, 15.175], [8.054, 6.222, 15.187], [5.26, 3.685, 15.496], [5.265, 8.816, 15.5], [0.142, 3.734, 15.513], [0.124, 8.827, 15.526], [18.496, 2.31, 17.624], [12.259, 3.12, 17.627], [9.904, 4.756, 17.607], [16.178, 3.964, 17.668], [13.774, 5.552, 17.526], [11.439, 7.165, 17.583], [9.085, 8.805, 17.617], [17.746, 6.363, 17.55], [15.384, 7.931, 17.636], [13.011, 9.554, 17.667], [10.703, 0.783, 17.637], [16.929, 10.346, 17.732], [14.612, 1.528, 17.628], [8.73, 0.365, 19.729], [12.642, 1.177, 19.718], [10.269, 2.771, 19.702], [16.536, 1.986, 19.724], [14.187, 3.585, 19.676], [11.851, 5.158, 19.662], [9.505, 6.732, 19.656], [18.117, 4.366, 19.662], [15.766, 5.958, 19.645], [13.423, 7.52, 19.67], [11.069, 9.122, 19.711], [17.361, 8.309, 19.689], [14.98, 9.917, 19.737], [18.512, 2.357, 21.822], [12.244, 3.155, 21.822], [9.894, 4.75, 21.822], [16.161, 3.952, 21.822], [13.811, 5.548, 21.822], [11.461, 7.142, 21.822], [9.111, 8.738, 21.822], [17.728, 6.345, 21.822], [15.378, 7.94, 21.822], [13.028, 9.535, 21.822], [10.677, 0.762, 21.822], [16.945, 10.333, 21.822], [14.595, 1.56, 21.822], [8.719, 0.364, 23.86], [12.636, 1.161, 23.86], [10.286, 2.756, 23.86], [16.553, 1.959, 23.86], [14.203, 3.554, 23.86], [11.853, 5.149, 23.86], [9.502, 6.744, 23.86], [18.12, 4.351, 23.86], [15.77, 5.946, 23.86], [13.419, 7.541, 23.86], [11.069, 9.136, 23.86], [17.337, 8.339, 23.86], [14.986, 9.934, 23.86]]}, "structure_relaxed_by_DFT": {"cell_angstrom": [[10.185, 0.0, 0.0], [0.0, 10.368, 0.0], [0.0, 0.0, 29.36]], "elements": ["O", "O", "O", "O", "O", "O", "O", "O", "Hf", "Hf", "Hf", "Hf", "Hf", "Hf", "Hf", "Hf", "O", "O", "O", "O", "O", "O", "O", "O", "O", "O", "O", "O", "O", "O", "O", "O", "Hf", "Hf", "Hf", "Hf", "Hf", "Hf", "Hf", "Hf", "O", "O", "O", "O", "O", "O", "O", "O", "O", "O", "O", "O", "O", "O", "O", "O", "Hf", "Hf", "Hf", "Hf", "Hf", "Hf", "Hf", "Hf", "O", "O", "O", "O", "O", "O", "O", "O", "O", "O", "O", "O", "O", "O", "O", "O", "Hf", "Hf", "Hf", "Hf", "Hf", "Hf", "Hf", "Hf", "O", "O", "O", "O", "O", "O", "O", "O", "Ag", "Ag", "Ag", "Ag", "Ag", "Ag", "Ag", "Ag", "Ag", "Ag", "Ag", "Ag", "Ag", "Ag", "Ag", "Ag", "Ag", "Ag", "Ag", "Ag", "Ag", "Ag", "Ag", "Ag", "Ag", "Ag", "Ag", "Ag", "Ag", "Ag", "Ag", "Ag", "Ag", "Ag", "Ag", "Ag", "Ag", "Ag", "Ag", "Ag", "Ag", "Ag", "Ag", "Ag", "Ag", "Ag", "Ag", "Ag", "Ag", "Ag", "Ag", "Ag"], "positions_angstrom": [[1.488, 1.514, 5.5], [1.488, 6.698, 5.5], [6.58, 1.514, 5.5], [6.58, 6.698, 5.5], [3.794, 4.166, 5.854], [3.794, 9.35, 5.854], [8.887, 4.166, 5.854], [8.887, 9.35, 5.854], [0.268, 0.239, 6.414], [0.268, 5.422, 6.414], [5.36, 0.239, 6.414], [5.36, 5.422, 6.414], [2.623, 2.762, 6.657], [2.623, 7.946, 6.657], [7.715, 2.762, 6.657], [7.715, 7.946, 6.657], [4.128, 1.546, 7.155], [4.128, 6.73, 7.155], [9.22, 1.546, 7.155], [9.22, 6.73, 7.155], [1.038, 3.871, 7.583], [1.038, 9.055, 7.583], [6.131, 3.871, 7.583], [6.131, 9.055, 7.583], [1.408, 1.202, 8.057], [1.408, 6.386, 8.057], [6.501, 1.202, 8.057], [6.501, 6.386, 8.057], [3.356, 3.508, 8.587], [3.356, 8.692, 8.587], [8.449, 3.508, 8.587], [8.449, 8.692, 8.587], [5.029, 2.372, 8.974], [5.029, 7.555, 8.974], [10.122, 2.372, 8.974], [10.122, 7.555, 8.974], [2.172, 4.947, 9.362], [2.172, 10.131, 9.362], [7.265, 4.947, 9.362], [7.265, 10.131, 9.362], [3.828, 0.927, 9.732], [3.828, 6.111, 9.732], [8.92, 0.927, 9.732], [8.92, 6.111, 9.732], [0.587, 3.844, 10.377], [0.587, 9.028, 10.377], [5.68, 3.844, 10.377], [5.68, 9.028, 10.377], [1.059, 1.324, 10.692], [1.055, 6.513, 10.69], [6.156, 1.324, 10.683], [6.15, 6.512, 10.683], [2.93, 4.26, 11.233], [2.926, 9.446, 11.24], [8.029, 4.252, 11.226], [8.024, 9.44, 11.232], [4.587, 0.229, 11.623], [4.586, 5.416, 11.62], [9.68, 0.222, 11.629], [9.68, 5.41, 11.624], [1.727, 2.826, 12.018], [1.715, 8.018, 12.026], [6.828, 2.82, 12.014], [6.813, 8.013, 12.019], [3.428, 1.706, 12.359], [3.402, 6.873, 12.37], [8.525, 1.692, 12.377], [8.496, 6.863, 12.377], [0.241, 3.971, 12.932], [0.214, 9.149, 12.943], [5.338, 3.973, 12.92], [5.313, 9.152, 12.928], [0.67, 1.3, 13.448], [0.648, 6.484, 13.424], [5.756, 1.305, 13.411], [5.737, 6.489, 13.403], [2.597, 3.624, 13.856], [2.574, 8.8, 13.871], [7.707, 3.636, 13.843], [7.687, 8.824, 13.854], [4.146, 2.41, 14.265], [4.136, 7.608, 14.265], [9.252, 2.415, 14.288], [9.224, 7.598, 14.278], [1.413, 4.983, 14.631], [1.406, 10.163, 14.684], [6.492, 4.965, 14.597], [6.497, 10.169, 14.643], [3.087, 0.947, 15.064], [3.062, 6.143, 15.102], [8.111, 1.01, 15.091], [8.088, 6.174, 15.102], [5.23, 3.651, 15.45], [5.235, 8.798, 15.452], [0.14, 3.673, 15.478], [0.143, 8.756, 15.494], [18.506, 2.33, 17.563], [12.26, 3.143, 17.535], [9.892, 4.793, 17.505], [16.203, 3.981, 17.59], [13.781, 5.532, 17.446], [11.437, 7.147, 17.437], [9.053, 8.8, 17.537], [17.708, 6.363, 17.466], [15.367, 7.911, 17.574], [13.001, 9.55, 17.556], [10.707, 0.786, 17.504], [16.916, 10.359, 17.622], [14.615, 1.541, 17.538], [8.737, 0.366, 19.622], [12.632, 1.18, 19.608], [10.271, 2.763, 19.597], [16.533, 1.978, 19.625], [14.178, 3.575, 19.578], [11.844, 5.163, 19.556], [9.508, 6.75, 19.548], [18.13, 4.367, 19.573], [15.758, 5.96, 19.565], [13.404, 7.536, 19.564], [11.072, 9.127, 19.596], [17.36, 8.329, 19.592], [14.967, 9.928, 19.63], [18.509, 2.362, 21.683], [12.241, 3.159, 21.683], [9.891, 4.754, 21.683], [16.158, 3.957, 21.683], [13.808, 5.552, 21.683], [11.458, 7.147, 21.683], [9.108, 8.742, 21.683], [17.725, 6.349, 21.683], [15.375, 7.944, 21.683], [13.025, 9.54, 21.683], [10.674, 0.767, 21.683], [16.942, 10.337, 21.683], [14.592, 1.564, 21.683], [8.716, 0.368, 23.721], [12.633, 1.166, 23.721], [10.283, 2.76, 23.721], [16.55, 1.963, 23.721], [14.2, 3.558, 23.721], [11.85, 5.153, 23.721], [9.499, 6.748, 23.721], [18.117, 4.356, 23.721], [15.767, 5.951, 23.721], [13.416, 7.546, 23.721], [11.066, 9.141, 23.721], [17.334, 8.343, 23.721], [14.983, 9.938, 23.721]]}, "run_times": ["search of a film's placings with PET-MAD (148 atoms): 77 s on 16 vCPUs (AMD EPYC).", "r²SCAN+rVV10 relaxation of a slab, 5 runs (52 to 148 atoms): 103 to 647 s each on 16 vCPUs (AMD EPYC).", "r²SCAN+rVV10 levels of a slab (148 atoms): 176 s on 16 vCPUs (AMD EPYC)."]}